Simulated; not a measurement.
{"formula": "Ba3MgSn3", "space_group": "C2/m", "property": "orbital make-up of the electronic states", "method": {"name": "r²SCAN, with Löwdin's projections of the states", "program": "our DFT code", "known_error": "In our tests on 61 crystals, our DFT code and VASP agreed within 0.05 eV on a centre and 1 point on a share nine times in ten, but another choice of orbitals often changes a share by 10 to 60% of itself, and typically moves a centre by 0.1 eV, or by 0.3 for an early metal's d and 0.7 for a metal's p."}, "notes": ["Our DFT code projects the states on free atoms' orbitals, made orthogonal by Löwdin's method, and our own script averages over energy, so counts and shares are approximate.", "A shell's centre is the mean energy of the middle 80% of its filled states, over all its element's atoms, and its marks are the means around their 10% and 90% points. Its count includes its share of the bonds, so a formally empty shell has one too.", "Energies are from the Fermi level, and states are counted down to −17 eV. A shell may have gaps between its marks, so its centre is a mean and needn't be a level. Weight in a distant band can pull a mark far out, and the centre too.", "Densities of states are of both spins, and are converged to about 5%, except beside narrow peaks and in dips. Those at the Fermi level are averaged over about 0.1 eV, so beside a steep edge they take in its tail.", "The rest of the states lies in shells that aren't named, such as most elements' outer s, or in no orbital, as between the atoms. Most metals' empty p shells aren't projected on, so their neighbours' counts and shares take in part of that weight.", "The empty d shell of Ba is projected on for the shares, and not for the counts.", "The d shell of Ba is wide enough to take in part of the neighbours' states, so its weight at the Fermi level can be too high.", "These states are calculated without spin–orbit coupling, which would split Ba 5p and Sn 5p."], "values": {"filled_shells": {"Ba 5p": {"electrons_per_atom": 6.0, "centre_eV": -14.37, "lower_mark_eV": -14.6, "upper_mark_eV": -14.2}, "Sn 5s": {"electrons_per_atom": 1.7, "centre_eV": -7.25, "lower_mark_eV": -8.5, "upper_mark_eV": -4.8}, "Sn 5p": {"electrons_per_atom": 3.8, "centre_eV": -1.89, "lower_mark_eV": -4.6, "upper_mark_eV": -0.9}}, "states_at_the_fermi_level_per_eV_per_atom": 0.16, "mean_states_per_eV_per_atom_in_ranges_from_the_fermi_level": {"−1.5 to 0 eV": 0.54, "−0.3 to 0 eV": 0.11, "0 to 0.3 eV": 0.58, "0 to 1.5 eV": 0.71}, "shares_at_the_fermi_level_percent": {"Ba 5d": 52, "Sn 5p": 29, "Sn 5s": 4, "the rest": 15}, "states_at_the_fermi_level_per_eV_per_atom_of_its_element": {"Ba 5d": 0.19, "Sn 5s": 0.013, "Sn 5p": 0.11}}, "structure": {"cell": {"a": 12.547, "b": 5.281, "c": 16.691, "beta": 111.45}, "sites": [["Ba", "4i", 0.0284, 0, 0.3798], ["Ba", "4i", 0.095, 0, 0.9217], ["Ba", "4i", 0.2451, 0, 0.2251], ["Mg", "4i", 0.2598, 0, 0.5937], ["Sn", "4i", 0.371, 0, 0.4594], ["Sn", "4i", 0.3896, 0, 0.9238], ["Sn", "4i", 0.4513, 0, 0.7662]], "relaxed_in": "r²SCAN", "starting_structure": "a calculated one from the Alexandria database"}, "ground_state": {"method": "r²SCAN", "program": "our DFT code", "energy_above_hull_meV_per_atom": 33, "magnetic_order": "none"}, "notes_on_the_results": {"notes": ["Within 1.5 eV of the Fermi level the density of states, per eV and atom and averaged over about 0.1 eV, is highest (1.07) at −1.15 eV. It stays above half of that from −2.48 to −0.78 eV, which reaches beyond those 1.5 eV. Within 1.5 eV of the Fermi level it is lowest (0.098) at −0.30 eV."]}, "run_times": {"this_property": ["Our DFT code, r²SCAN single point with density of states, 2 runs (14 atoms, 8×8×8 k-mesh, 14×14×14 k-mesh for the density of states): 4.7 to 5.2 min each on 16 vCPUs (AMD EPYC).", "Of these, the runs added for the analysis of the shells (methods run: r²SCAN) used 75 vCPU-minutes.", "Of these, the runs added for the analysis of the Fermi level (methods run: r²SCAN) used 84 vCPU-minutes.", "A calculation may also rest on runs that weren't added for it."]}}